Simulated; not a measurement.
{"formula": "Tl3NbSe3S", "space_group": "R3m", "property": "effective masses", "method": {"name": "r²SCAN+rVV10 without spin–orbit coupling or phonons, as the bare bands' conductivity masses, averaged over each edge's carriers at 300 K", "program": "The DFT code and BoltzTraP2 26.3.1", "known_error": "Without spin–orbit coupling, masses in compounds of Tl, Pb, Bi, Po or At can be far off, and in our tests on two lead chalcogenides were about four times the measured ones or more."}, "notes": ["A carrier's mass is the harmonic mean over directions.", "The distance to the next band is the least at one k-point, among the states within 0.1 eV of the edge.", "Spin–orbit coupling on its heavy atoms can change the masses markedly.", "Coordinates of k are in the reciprocal axes of the conventional cell.", "The remaining notes are on the crystal's structure and ground state.", "The gap in r²SCAN+rVV10 is typically 20 to 30% too narrow, by our tests.", "With spin–orbit coupling a gap in r²SCAN+rVV10 is usually too narrow, so it needn't be nearer the real one than the gap without."], "values": {"electron_mass_mₑ": 1.4, "electron_masses_by_direction_mₑ": {"in the ab plane": 1.1, "along c": 2.4}, "electron_density_of_states_mass_mₑ": 4.5, "effective_density_of_conduction_states_at_300_K_per_cm3": 2.4e+20, "conduction_bottom_at": "zone-boundary point k = (0.5, 0, 0.5)", "distance_to_the_next_conduction_band_eV": 0.0, "hole_mass_mₑ": 0.66, "hole_masses_by_direction_mₑ": {"in the ab plane": 1.0, "along c": 0.39}, "hole_density_of_states_mass_mₑ": 1.6, "effective_density_of_valence_states_at_300_K_per_cm3": 5.2e+19, "valence_top_at": "zone-boundary point k = (0.5, 0, 0.5)", "distance_to_the_next_valence_band_eV": 0.35}, "structure": {"cell": {"a": 11.163, "c": 6.615}, "sites": [["Tl", "9b", 0.1596, 0.8404, 0], ["Nb", "3a", 0, 0, 0.6434], ["Se", "9b", 0.1184, 0.8816, 0.5278], ["S", "3a", 0, 0, 0.9854]], "relaxed_in": "r²SCAN+rVV10", "starting_structure": "a calculated one from the Open Quantum Materials Database"}, "ground_state": {"method": "r²SCAN+rVV10", "program": "dft", "energy_above_hull_meV_per_atom": 6, "magnetic_order": "none"}, "run_times": {"this_property": ["r²SCAN+rVV10 single point with band energies, 2 runs (8 atoms, 54 k-points): 7 s (bands at 1 k-point) and 11 s (bands at 38 k-points) on 4 vCPUs (AMD EPYC).", "r²SCAN+rVV10 single point with band energies, 5 runs (8 atoms, 54 k-points): from 8 s (bands at 133 k-points) to 22 s (bands at 320 k-points) on 16 vCPUs, summing to 78 s.", "BoltzTraP2, band interpolation and Boltzmann transport (8 atoms, 6 bands, 611 irreducible k-points): 21 s on 4 vCPUs (Intel Xeon).", "Together these used 23 vCPU-minutes."]}}